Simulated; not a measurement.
{"formula": "Y2ZnS4", "space_group": "Fd-3m", "property": "refractive index and optical absorption", "method": {"name": "r²SCAN by independent particles, moved to HSE06's gap, without excitons, local fields, phonons or spin–orbit coupling", "program": "dft", "known_error": "In our tests on 54 crystals with direct gaps over 1.2 eV, it missed the refractive index measured below the gap by 3% on average, while Abbe numbers were about a quarter too high, and absorption near the edge was often only half the measured."}, "notes": ["The onsets share the error of HSE06's gap. In our tests on 150 semiconductors to which it gave 1 to 4 eV, HSE06 missed the measured gap by 0.3 eV on average, and was up to about 1 eV too narrow in ionic ones.", "The remaining notes are on the crystal's structure and ground state.", "A real form can lie above another if it is made at high pressure or temperature. DFT can also misrank two forms, as r²SCAN puts rutile above anatase, and hcp Co above bcc."], "caution": "Some of these results are doubtful; see the notes after them.", "values": {"refractive_index_at_long_wavelengths": 2.38, "electronic_permittivity": 5.65, "refractive_index_at_589_nm": 2.52, "abbe_number": null, "onset_of_direct_absorption_at_1_per_μm_eV": 3.03, "onset_above_band_gap_eV": 1.38, "onset_of_direct_absorption_at_10_per_μm_eV": 3.58, "direct_absorption_at_589_nm_per_μm": 0.49, "efficiency_of_an_ideal_solar_cell_0.5_μm_thick_by_direct_absorption_percent": 11.8}, "structure": {"origin_choice": 2, "cell": {"a": 10.974}, "sites": [["Y", "16c", 0, 0, 0], ["Zn", "8b", 0.375, 0.375, 0.375], ["S", "32e", 0.2489, 0.2489, 0.2489]], "relaxed_in": "r²SCAN", "starting_structure": "a calculated one from the Materials Project"}, "ground_state": {"method": "r²SCAN", "program": "dft", "energy_above_hull_meV_per_atom": 59, "magnetic_order": "none"}, "notes_on_the_results": {"notes": ["Every transition is moved up by 0.56 eV, which makes the least direct gap 1.64 eV, as in HSE06. That is also its band gap.", "The transition across r²SCAN's least direct gap, at Γ, is weak: its Kane energy 2|p|²/m is 0.52 eV, as a mean over polarisations. That is summed over the 3 transitions within about 0.03 eV of the lowest. The first transition at that point whose mean Kane energy is 1 eV or more lies 1.60 eV higher.", "Direct absorption that is under 1 per μm, but can still matter in a thick piece, begins at the least direct gap of 1.64 eV.", "Up to 9 eV, the mean ε₂, smoothed, has peaks of 8.9 at 4.4 eV and 9.4 at 7.6 eV.", "Light of 589 nm lies above the direct gap, so the index there is the real part of a complex one, which we haven't tested and which can change fast with the wavelength. The index rises by 0.1155 from 656 to 486 nm, for an Abbe number of 13.1, which doesn't count, since the crystal absorbs at or near those wavelengths.", "Sunlight (AM1.5G) offers 24.3 mA/cm² above the band gap of 1.64 eV, of which a film 500 nm thick on a mirror, with no reflection at its front, absorbs 9.7. With only the radiative loss of a perfect absorber with that gap, a film's efficiency would be 11.8%.", "The remaining notes are on the crystal's structure and ground state.", "Another structure of this formula, one from the Materials Project in space group Pnma, lies 42 meV per atom below the crystal.", "At its size, the gap in r²SCAN is typically 20 to 40% too narrow, by our tests, and can be under half the real one."]}, "run_times": {"this_property": ["HSE06 single point (14 atoms, 4×4×4 k-mesh): 16 s on 16 vCPUs (AMD EPYC).", "r²SCAN single point with independent-particle optics, 2 runs (14 atoms, 4×4×4 k-mesh): 9 s (1 k-point for the optics, 41 empty bands) and 81 s (82 empty bands) on 4 vCPUs (AMD EPYC).", "Together these used 10 vCPU-minutes."]}}